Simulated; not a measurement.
{"formula": "Cu2SnTe3", "space_group": "Fdd2", "property": "relaxed structure and formation energy", "method": {"name": "r²SCAN+rVV10", "program": "dft"}, "notes": ["A learned potential took the relaxation's first steps, and DFT finished it. No distortion of lower symmetry was looked for, except any that an order of spins or orbitals brings, so the crystal may be unstable against one.", "The values with spin–orbit coupling rest on a further run, with no atom moved. All the others leave it out.", "The hull is built from a list of measured and predicted phases of these elements, in the same method. Most of those were relaxed by a learned potential and then loosely by DFT, which in a few left the potential's cell as it was.", "In our tests the cohesive energies of 22 transition metals missed by 0.4 eV per atom on average, and a compound carries its elements' errors in proportion.", "A label such as Cu1 counts that element's sites, in the structure's order.", "The formation energy is relative to fcc Cu, grey Sn and trigonal Te.", "The relaxed crystal is itself among the listed phases, one from the Materials Project.", "r²SCAN+rVV10 puts Cu's and Ag's filled d levels too high, so such a compound's gap is typically 0.6 to 1.1 eV too narrow, and can close."], "caution": "Some of these results are doubtful; see the notes after them.", "structure": {"cell": {"a": 8.613, "b": 25.82, "c": 12.182}, "sites": [["Cu", "8a", 0, 0, 0], ["Cu", "8a", 0, 0, 0.4945], ["Cu", "16b", 0.0095, 0.1666, 0.4913], ["Sn", "16b", 0.0148, 0.3299, 0.4929], ["Te", "16b", 0.0019, 0.2567, 0.8587], ["Te", "16b", 0.0197, 0.417, 0.8814], ["Te", "16b", 0.0174, 0.0775, 0.8664]], "relaxed_in": "r²SCAN+rVV10", "before_relaxation": {"source": "a calculated one from the Materials Project", "space_group": "Fdd2", "cell": {"a": 8.794, "b": 26.266, "c": 12.343}, "sites": [["Cu", "8a", 0, 0, 0], ["Cu", "8a", 0, 0, 0.4928], ["Cu", "16b", 0.0075, 0.1668, 0.4901], ["Sn", "16b", 0.0099, 0.3309, 0.4935], ["Te", "16b", 0.0025, 0.2561, 0.8578], ["Te", "16b", 0.0203, 0.4166, 0.8792], ["Te", "16b", 0.0208, 0.0765, 0.8662]]}}, "values": {"formation_energy_eV_per_atom": -0.148, "energy_above_hull_meV_per_atom": 20, "cohesive_energy_eV_per_atom": 3.35, "band_gap_eV": 0.0, "states_at_fermi_level_per_eV_per_atom": 0.05, "unenhanced_sommerfeld_coefficient_mJ_per_K2_per_mol_of_atoms": 0.12, "density_g_per_cm3": 6.16, "volume_Å3_per_atom": 28.22, "magnetic_order": "none", "formation_energy_with_spin_orbit_eV_per_atom": -0.143, "band_gap_with_spin_orbit_eV": 0.0, "states_at_fermi_level_with_spin_orbit_per_eV_per_atom": 0.08, "dimensions_of_bonding": 3, "is_polar": true, "nearest_neighbours_Å": {"Cu–Te": 2.55, "Sn–Te": 2.77}, "neighbours": {"Cu1, Cu2 and Cu3": "4 Te at 2.55 to 2.59 Å [CuTe₄ tetrahedron, angles 102 to 117°]", "Sn": "4 Te (2 at 2.77 and 2 at 2.86 Å) [SnTe₄ tetrahedron, angles 103 to 115°]", "Te1 and Te2": "3 Cu at 2.55 to 2.56 Å and 1 Sn at 2.77 Å", "Te3": "2 Cu at 2.58 and 2.59 Å (118° apart) and 2 Sn at 2.86 Å"}, "lowest_mixture_of_other_formulas": [{"formula": "Cu5Sn2Te7", "space_group": "C2", "share_of_atoms": 0.933, "formation_energy_eV_per_atom": -0.16, "structure_is_from": "the Materials Project"}, {"formula": "SnTe", "space_group": "Fm-3m", "share_of_atoms": 0.067, "formation_energy_eV_per_atom": -0.283, "structure_is_from": "the Materials Project"}], "energy_above_that_mixture_meV_per_atom": 20}, "measured": ["Measured on Cu2SnTe3 (cubic, F-43m): density 6.23 g/cm³.", "Measured on Cu2SnTe3 (cubic, F-43m): density 6.28 g/cm³ (calculated from X-ray cell).", "Measured on Cu2SnTe3 (phase not stated): density 6.31 g/cm³ (X-ray).", "Measured on Cu2SnTe3 (phase not stated): formation enthalpy -118.7 kJ/mol, or -0.205 eV/atom (298 K, EMF).", "Measured on Cu2SnTe3 (phase not stated): formation enthalpy -118.7 kJ/mol (298 K, EMF)."], "notes_on_the_results": {"notes": ["The states at the Fermi level are averaged over about 0.1 eV. Its bands overlap so little that this average may be what gives it most of them, so they and the Sommerfeld coefficient are only rough.", "Through its 4 Te, Cu1 shares corners with 6 Cu (Cu–Te–Cu 110 to 118°) and 6 Sn. Through its 4 Te, Cu2 shares corners with 8 Cu (Cu–Te–Cu 114 to 115°) and 4 Sn. Through its 4 Te, Cu3 shares corners with 7 Cu (Cu–Te–Cu 110 to 118°) and 5 Sn. Through its 4 Te, Sn shares corners with 10 Cu and 2 Sn (Sn–Te–Sn 101°).", "Another structure of this formula, one from the Materials Project in space group Imm2, lies 2 meV per atom below the crystal, which counts as a tie, and has nearly the same volume.", "No lower state came from starting with parallel spins.", "It has no gap, as the valence and conduction bands overlap, by at least 0.04 eV.", "With spin–orbit coupling it has no gap, as the valence and conduction bands overlap by at least 0.16 eV. Without it there is none, as they overlap by at least 0.04 eV. The two overlaps come from different k-points, so a change in them needn't all be the coupling's."], "on_the_method": {"known_error": "On compounds with a large volume per atom in our tests, it missed measured formation enthalpies by 0.06 eV per atom and volumes by 1.7% on average. Its competing phases and elements may have used any of our builds. Put on one zero, their energies agreed within 0.13 meV per atom in nine of ten, but about one magnetic run in fifty ended in another state."}}, "run_times": {"relaxation_and_ground_state": ["The learned potential PET-MAD, first guess at the structure, which DFT may not use (24 atoms): 13 s on 4 vCPUs (AMD EPYC).", "r²SCAN+rVV10 single point, 5 runs (24 atoms): from 19 s (48 k-points, spin-polarised, light settings) to 67 s (135 k-points) on 16 vCPUs, summing to 3.2 min.", "r²SCAN+rVV10 relaxation (24 atoms, 75 k-points, 6 steps): 74 s on 16 vCPUs (Intel Xeon).", "r²SCAN+rVV10 single point with band energies, 3 runs (24 atoms, 96 k-points): from 52 s (bands at 7 k-points) to 2.5 min (bands at 73 k-points) on 16 vCPUs (Intel Xeon), summing to 4.6 min.", "r²SCAN+rVV10 single point with density of states (24 atoms, 32 k-points, 256-point k-mesh for the density of states): 28 s on 16 vCPUs (AMD EPYC).", "r²SCAN+rVV10+SOC single point with density of states (24 atoms, 32 k-points, 256-point k-mesh for the density of states): 2.2 min on 16 vCPUs (AMD EPYC).", "r²SCAN+rVV10+SOC single point with band energies (24 atoms, 32 k-points, bands at 9 k-points): 67 s on 16 vCPUs (AMD EPYC).", "Together these used 3.4 vCPU-hours."]}}